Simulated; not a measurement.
{"formula": "Pt8Ga2Ge", "space_group": "C2/m", "property": "orbital make-up of the electronic states", "method": {"name": "r²SCAN, with Löwdin's projections of the states", "program": "our DFT code", "known_error": "In our tests on 61 crystals, our DFT code and VASP agreed within 0.05 eV on a centre and 1 point on a share nine times in ten, but another choice of orbitals often changes a share by 10 to 60% of itself, and typically moves a centre by 0.1 eV, or by 0.3 for an early metal's d and 0.7 for a metal's p."}, "notes": ["Our DFT code projects the states on free atoms' orbitals, made orthogonal by Löwdin's method, and our own script averages over energy, so counts and shares are approximate.", "A shell's centre is the mean energy of the middle 80% of its filled states, over all its element's atoms, and its marks are the means around their 10% and 90% points. Its count includes its share of the bonds, so a formally empty shell has one too.", "Energies are from the Fermi level, and states are counted down to −12 eV, or −17 for Ga 4s, Ga 4p, Ge 4s and Ge 4p. A shell may have gaps between its marks, so its centre is a mean and needn't be a level. Weight in a distant band can pull a mark far out, and the centre too.", "Densities of states are of both spins, and are converged to about 5%, except beside narrow peaks and in dips. Those at the Fermi level are averaged over about 0.1 eV, so beside a steep edge they take in its tail.", "The rest of the states lies in shells that aren't named, such as most elements' outer s, or in no orbital, as between the atoms. Most metals' empty p shells aren't projected on, so their neighbours' counts and shares take in part of that weight.", "These states are calculated without spin–orbit coupling, which would split Pt 5d."], "values": {"filled_shells": {"Pt 5d": {"electrons_per_atom": 9.0, "centre_eV": -3.25, "lower_mark_eV": -5.7, "upper_mark_eV": -1.0}, "Ga 4s": {"electrons_per_atom": 1.2, "centre_eV": -7.74, "lower_mark_eV": -9.7, "upper_mark_eV": -2.0}, "Ga 4p": {"electrons_per_atom": 2.3, "centre_eV": -4.66, "lower_mark_eV": -7.5, "upper_mark_eV": -1.2}, "Ge 4s": {"electrons_per_atom": 1.3, "centre_eV": -10.36, "lower_mark_eV": -11.5, "upper_mark_eV": -3.7}, "Ge 4p": {"electrons_per_atom": 2.7, "centre_eV": -5.25, "lower_mark_eV": -7.1, "upper_mark_eV": -1.6}}, "states_at_the_fermi_level_per_eV_per_atom": 0.42, "mean_states_per_eV_per_atom_in_ranges_from_the_fermi_level": {"−1.5 to 0 eV": 0.87, "−0.3 to 0 eV": 0.54, "0 to 0.3 eV": 0.35, "0 to 1.5 eV": 0.31}, "shares_at_the_fermi_level_percent": {"Pt 5d": 75, "Ga 4p": 8, "Ge 4p": 3, "Ga 4s": 2, "Ge 4s": 2, "the rest": 10}, "states_at_the_fermi_level_per_eV_per_atom_of_its_element": {"Pt 5d": 0.43, "Ga 4s": 0.052, "Ga 4p": 0.19, "Ge 4s": 0.071, "Ge 4p": 0.14}}, "structure": {"cell": {"a": 16.227, "b": 3.965, "c": 5.538, "beta": 105.86}, "sites": [["Pt", "4i", 0.1063, 0, 0.4208], ["Pt", "4i", 0.1482, 0, 0.964], ["Pt", "4i", 0.2822, 0, 0.6955], ["Pt", "4i", 0.477, 0, 0.2518], ["Ga", "4i", 0.3182, 0, 0.2758], ["Ge", "2a", 0, 0, 0]], "relaxed_in": "r²SCAN", "starting_structure": "a calculated one from the Alexandria database"}, "ground_state": {"method": "r²SCAN", "program": "our DFT code", "energy_above_hull_meV_per_atom": 72, "magnetic_order": "none"}, "notes_on_the_results": {"notes": ["Within 1.5 eV of the Fermi level the density of states, per eV and atom and averaged over about 0.1 eV, is highest (1.41) at −1.35 eV. Within 1.5 eV of the Fermi level it is lowest (0.24) at +1.10 eV."]}, "run_times": {"this_property": ["Our DFT code, r²SCAN single point with density of states (11 atoms, 567 k-points, 3,757-point k-mesh for the density of states): 2.9 min on 16 vCPUs (Intel Xeon)."]}}